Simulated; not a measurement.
{"formula": "Ca6Cu2Ga", "space_group": "Immm", "property": "relaxed structure and formation energy", "method": {"name": "r²SCAN", "program": "dft", "known_error": "On alloys and other crystals with few anions or none in our tests, it missed measured formation enthalpies by 0.05 eV per atom and volumes by 1.5% on average. Its competing phases and elements may have used any of our builds. Put on one zero, their energies agreed within 0.13 meV per atom in nine of ten, but about one magnetic run in fifty ended in another state."}, "notes": ["A learned potential took the relaxation's first steps, and DFT finished it. No distortion of lower symmetry was looked for, except any that an order of spins or orbitals brings, so the crystal may be unstable against one.", "The hull is built from a list of measured and predicted phases of these elements, in the same method. Most of those were relaxed by a learned potential and then loosely by DFT, which in a few left the potential's cell as it was.", "In our tests the cohesive energies of 22 transition metals missed by 0.4 eV per atom on average, and a compound carries its elements' errors in proportion.", "The states at the Fermi level are averaged over about 0.1 eV.", "A label such as Ca1 counts that element's sites, in the structure's order.", "The formation energy is relative to fcc Ca, fcc Cu and α-Ga.", "Our list of phases has no other structure of this formula, so none was compared."], "structure": {"cell": {"a": 9.678, "b": 10.072, "c": 10.639}, "sites": [["Ca", "8l", 0, 0.3086, 0.2392], ["Ca", "8m", 0.2016, 0, 0.1722], ["Ca", "8n", 0.2796, 0.3189, 0], ["Cu", "4g", 0, 0.13, 0], ["Cu", "4i", 0, 0, 0.3861], ["Ga", "2b", 0, 0.5, 0.5], ["Ga", "2d", 0.5, 0, 0.5]], "relaxed_in": "r²SCAN", "before_relaxation": {"source": "a calculated one from the Alexandria database", "space_group": "Immm", "cell": {"a": 9.743, "b": 10.002, "c": 10.718}, "sites": [["Ca", "8l", 0, 0.308, 0.2412], ["Ca", "8m", 0.2015, 0, 0.172], ["Ca", "8n", 0.2793, 0.3182, 0], ["Cu", "4g", 0, 0.1363, 0], ["Cu", "4i", 0, 0, 0.3841], ["Ga", "2b", 0, 0.5, 0.5], ["Ga", "2d", 0.5, 0, 0.5]]}}, "values": {"formation_energy_eV_per_atom": -0.148, "energy_above_hull_meV_per_atom": 49, "cohesive_energy_eV_per_atom": 2.72, "band_gap_eV": 0.0, "states_at_fermi_level_per_eV_per_atom": 0.66, "unenhanced_sommerfeld_coefficient_mJ_per_K2_per_mol_of_atoms": 1.57, "density_g_per_cm3": 2.8, "volume_Å3_per_atom": 28.81, "magnetic_order": "none", "dimensions_of_bonding": 3, "is_polar": false, "nearest_neighbours_Å": {"Cu–Cu": 2.42, "Ca–Cu": 2.98, "Ca–Ga": 3.19}, "neighbours": {"Ca1": "2 Cu at 3.12 and 3.48 Å, 2 Ga at 3.19 and 3.38 Å and 9 Ca at 3.60 to 3.86 Å", "Ca2": "3 Cu (2 at 2.98 and 1 at 3.00 Å), 1 Ga at 3.42 Å and 10 Ca at 3.60 to 3.94 Å", "Ca3": "3 Cu (2 at 3.06 and 1 at 3.31 Å), 2 Ga at 3.26 and 3.86 Å and 9 Ca at 3.65 to 3.94 Å", "Cu1": "1 Cu at 2.62 Å and 8 Ca (4 at 2.98, 2 at 3.12 and 2 at 3.31 Å)", "Cu2": "1 Cu at 2.42 Å and 8 Ca (2 at 3.00, 4 at 3.06 and 2 at 3.48 Å)", "Ga1": "12 Ca (4 at 3.38, 4 at 3.42 and 4 at 3.86 Å) [icosahedron]", "Ga2": "8 Ca (4 at 3.19 and 4 at 3.26 Å)"}, "shortest_distances_of_other_pairs_Å": {"Cu–Ga": 3.73}, "lowest_mixture_of_other_formulas": [{"formula": "Ca2Cu", "space_group": "Pnma", "share_of_atoms": 0.485, "formation_energy_eV_per_atom": -0.084, "structure_is_from": "the Materials Project"}, {"formula": "Ca28Ga11", "space_group": "Imm2", "share_of_atoms": 0.394, "formation_energy_eV_per_atom": -0.362, "structure_is_from": "the Materials Project"}, {"formula": "CaCu", "space_group": "P2_1/m", "share_of_atoms": 0.121, "formation_energy_eV_per_atom": -0.108, "structure_is_from": "the Materials Project"}], "energy_above_that_mixture_meV_per_atom": 49}, "notes_on_the_results": {"notes": ["The relaxed crystal is itself among the listed phases, one from Alexandria.", "No moments survive from a start with parallel spins."]}, "run_times": {"relaxation_and_ground_state": ["The learned potential PET-MAD, first guess at the structure, which DFT may not use (18 atoms): 13 s on 4 vCPUs (AMD EPYC).", "r²SCAN single point, 2 runs (18 atoms): 33 s (72 k-points, light settings) and 87 s (3×3×3 k-mesh, spin-polarised) on 4 vCPUs (Intel Xeon).", "r²SCAN single point, 2 runs (18 atoms): 12 s (72 k-points, spin-polarised, light settings) and 14 s (192 k-points) on 16 vCPUs (AMD EPYC).", "r²SCAN relaxation (18 atoms, 72 k-points, 4 steps): 11 s on 16 vCPUs (AMD EPYC).", "r²SCAN single point with band energies (18 atoms, 96 k-points, bands at 107 k-points): 19 s on 16 vCPUs (AMD EPYC).", "Together these used 24 vCPU-minutes."]}}